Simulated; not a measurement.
{"formula": "InSnTe", "space_group": "R-3m", "property": "refractive index and optical absorption", "method": {"name": "r²SCAN with spin–orbit coupling, by independent particles, with the shift that would give HSE06's gap without the coupling, and without excitons, local fields or phonons", "program": "dft"}, "notes": ["Optical spectrum by independent particles, in the DFT code with r²SCAN and spin–orbit coupling, on the structure that r²SCAN+rVV10 relaxed, without excitons, local fields or phonons. Each transition is smeared by 0.1 eV, which limits how well an onset is placed."], "caution": "Some of these results are doubtful; see the notes after them.", "structure": {"cell": {"a": 4.45, "c": 37.613}, "sites": [["In", "6c", 0, 0, 0.2454], ["Sn", "6c", 0, 0, 0.3197], ["Te", "6c", 0, 0, 0.1224]], "relaxed_in": "r²SCAN+rVV10", "starting_structure": "a calculated one, made by putting other elements into a structure from the Materials Project or the Crystallography Open Database and relaxing it with the learned potential PET-OMat"}, "values": {"refractive_index_at_589_nm": null, "onset_of_direct_absorption_at_1_per_μm_eV": null}, "ground_state": {"method": "r²SCAN+rVV10", "program": "dft", "energy_above_hull_meV_per_atom": 16, "magnetic_order": "none"}, "notes_on_the_results": {"notes": ["Since the unshifted direct gap with the coupling is so narrow, none of the figures in these notes is given as a value.", "Every transition is moved up by 0.22 eV, which without the coupling would make the least direct gap 0.33 eV, as in HSE06. The coupling narrows r²SCAN's least direct gap by 0.10 eV, to 0.01 eV, which the shift makes 0.23 eV. It narrows r²SCAN's band gap by 0.10 eV, and the same change turns the 0.33 eV in HSE06 into 0.23 eV.", "Averaged over polarisations, absorption reaches 1 per μm (10⁴ cm⁻¹) at 0.23 eV, which is at the band gap of 0.23 eV, and 10 per μm at 0.23 eV. At 589 nm (2.10 eV) it is 28 per μm.", "All polarisations reach 1 per μm together, at 0.23 eV.", "Up to 7 eV, the mean ε₂ has a peak of 17 at 3.9 eV.", "With the ions held, the mean permittivity is 466.90 in the static limit, for a long-wave index of 21.61 and a birefringence of 23.343. At 589 nm the mean refractive index is 3.58 (3.83 across c and 3.27 along c), with a birefringence of 0.556. That photon's energy lies above the direct gap, so the index there is the real part of a complex one, and can change fast with the wavelength. The mean index doesn't rise from 656 nm to 486, where it is 3.37 and 3.16, so it has no Abbe number.", "Sunlight (AM1.5G) offers 69.0 mA/cm² above the band gap of 0.23 eV, of which a film 500 nm thick on a mirror, with no reflection at its front, absorbs 69.0. With only the radiative loss of a perfect absorber with that gap, the film's efficiency would be 2.3%.", "Without the coupling, by the same functional and shift, absorption would reach 1 per μm at 0.33 eV, which is at its band gap of 0.33 eV; the spread between polarisations would be 0.62 eV; at 589 nm the absorption would be 22 per μm and the index 4.31; the film's efficiency would be 5.9%.", "Local fields would lower the index and the absorption most for light polarised perpendicular to its layers. The shift exceeds the unshifted direct gap with the coupling, so the strength of the absorption near the edge is uncertain. With the coupling the unshifted direct gap is under 0.15 eV. In this sum one k-point at so narrow a gap stands for its whole cell of the mesh, or is missed, so the absorption near the edge and the permittivity can be out several times over.", "The remaining notes are on the crystal's structure and ground state.", "In r²SCAN+rVV10, a gap as narrow as this crystal's is often half the real one, or less."], "on_the_method": {"known_error": "Our tests don't cover a spectrum that fails its checks."}}, "run_times": {"this_property": ["r²SCAN single point, 2 runs (6 atoms): 6 s (50 k-points) and 8 s (196 k-points) on 4 vCPUs (AMD EPYC).", "r²SCAN single point with band energies, 3 runs (6 atoms, 98 k-points): from 6 s (bands at 14 k-points) to 9 s (bands at 88 k-points) on 4 vCPUs (AMD EPYC), summing to 21 s.", "HSE06 single point with band energies, 3 runs (6 atoms, 100 k-points): from 18 s (bands at 2 k-points) to 30 s (bands at 3 k-points) on 16 vCPUs (AMD EPYC), summing to 66 s.", "r²SCAN+SOC single point with band energies (6 atoms, 100 k-points, with a search for the band edges over many further k-points): 10 s on 16 vCPUs (AMD EPYC).", "r²SCAN+SOC ground state and band symmetries (6 atoms, 6×6×6 k-mesh): 24 s on 16 vCPUs (AMD EPYC).", "r²SCAN+SOC single point with independent-particle optics (6 atoms, 392 k-points, 10,584-point k-mesh for the optics, 76 empty bands): 21 min on 32 vCPUs (AMD EPYC).", "r²SCAN single point with independent-particle optics (6 atoms, 392 k-points, 10,584-point k-mesh for the optics, 38 empty bands): 2.8 min on 16 vCPUs (AMD EPYC).", "r²SCAN single point with independent-particle optics (6 atoms, 169 k-points, 38 empty bands): 6.0 min on 4 vCPUs (AMD EPYC).", "Together these used 13 vCPU-hours."]}}